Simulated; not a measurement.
{"property": "adsorption energy", "adsorbate": "MoCl5", "adsorbate_name": "molybdenum pentachloride", "adsorbate_formula": "Cl5Mo", "surface": "a free monolayer of MoS₂", "series": ["Adsorption of compounds of Mo on a free monolayer of MoS₂, changing the ligands", "Adsorption of the compounds MCl5 on a free monolayer of MoS₂, changing the central atom M", "Adsorption of MoCl5 on layered materials, changing the material"], "definition": "The energy of the slab with one adsorbate, less those of the relaxed clean slab and the free adsorbate, so that a negative one means binding. It has no zero-point, thermal or spin–orbit term.", "method": "Plane-wave PAW DFT, with a dipole correction and Gaussian smearing of 0.01 eV, extrapolated to none. r²SCAN+rVV10 relaxed the slabs at a cutoff of 570 eV with a shifted 2×2 mesh. rev-vdW-DF2, RPBE-D3, HSE06-D3 and ωB97M-V are self-consistent single points on those structures, at 510 eV (570 for ωB97M-V). D3 is the dftd3 library's, with zero damping for RPBE and Becke–Johnson damping for HSE06. The free adsorbate is in a box, at Γ. The DFT code's cutoffs are the middle of a smooth edge, and its single points have its search for lower electronic states. Its runs with the adsorbate are spin-polarised, with the total moment held.", "slab": "The sheet has the bulk crystal's lattice, and one atom is held so that it can't drift. Its cell has 32 S and 16 Mo, and one adsorbate on one side, which is 0.72 per nm².", "search": "The learned potential PET-MAD with D3 and another learned potential proposed poses from 208 starts and 48 further moves. DFT took a few steps in 11 trials, and went on to relax 5. The search was for the whole molecule, and didn't look for its reactions, whose products may lie much lower. Starts were put in contact, so a barrier may lie between the gas and a structure here.", "known_errors": "Against 9 measured energies of hydrocarbons, N₂ and CO on graphite or graphene, r²SCAN+rVV10 passed our check. It missed them by 0.01 eV on average (3% of their mean), and changes between like cases by 0.02 eV (7%). The other methods' errors in the energies were 6% in rev-vdW-DF2 and 6% in RPBE-D3. None of those adsorbates had Cl or Mo, so this case counts as unchecked. In 76 adsorptions of molecules on silicon and, less often, its oxide and nitride, mostly weak ones, the mean differences from our values corrected to CCSD(T) were 8% (0.05 eV) for r²SCAN+rVV10, 10% for rev-vdW-DF2, 12% for ωB97M-V, 15% for RPBE-D3 and 17% for HSE06-D3. In 70 random cases, two searches that were at least as thorough as this one differed by over 0.05 eV in five (by up to 1.2 eV, or about 50%), and in a sixth only one of them found a minimum with the molecule whole. So a lower structure is missed in a few per cent or more. In 25 cases, 1.3 to 2 times the area moved the energy by 0.02 eV on average (1%), and 0.19 at most. In 27 cases on nine crystalline faces, a slab half as thick again moved it by 0.01 eV on average (1%) and 0.08 at most, but on rutile TiO₂(110) the thickness moved it by up to 0.3 eV (12%).", "adsorption_energy_eV": {"r²SCAN+rVV10": -0.49, "rev-vdW-DF2": -0.48, "RPBE-D3": -0.57, "HSE06-D3": -0.8, "ωB97M-V": -0.56}, "agreement": "The 5 functionals agree on the sign. They span 0.32 eV, or 65% of r²SCAN+rVV10's value.", "in_r²SCAN+rVV10": {"geometry": {"about": "A bond here is a distance within 0.4 Å of the sum of two covalent radii, or 0.3 Å with H.", "binding": "No atom of it is within bonding distance of the surface, and it has no ordinary hydrogen bond.", "pair_that_comes_nearest_to_a_bond_ang": {"adsorbate Cl to surface S": 3.48}, "height_of_its_lowest_Cl_over_the_outermost_S_ang": 3.06, "its_most_changed_bonds_free_and_adsorbed_ang": {"Mo–Cl": [[2.222, 2.236], [2.306, 2.318], [2.235, 2.228], [2.307, 2.306]]}, "largest_move_in_the_slab_but_for_H_ang": {"S": 0.01}, "shortest_distance_to_its_periodic_images_ang": 8.93}, "parts_of_the_energy_eV": {"straining_the_slab": 0.0, "straining_the_adsorbate": 0.0, "joining_the_two_in_those_shapes": -0.49}, "rVV10's_term_within_the_whole_eV": -0.37, "bader_charges_e": {"net_on_the_adsorbate's_atoms": -0.06}, "dipole_of_the_free_adsorbate_debye": 0.6, "shift_of_the_vacuum_level_on_adsorption_eV": 0.01, "moments_muB": {"free_adsorbate": 1.0, "clean_slab": 0.0, "slab_with_the_adsorbate": 1.0, "of_which_on_the_adsorbate_by_hirshfeld": 1.02}, "vibrations": {"about": "Harmonic and unscaled. The slab is fixed. Modes against the surface are rough, and those under 100 cm⁻¹ aren't listed.", "free_per_cm": [442, 415, 394, 383, 321, 184, 177, 175, 147, 123], "adsorbed_per_cm": [440, 403, 387, 374, 315, 187, 176, 172, 148, 122], "change_of_zero_point_energy_on_adsorption_eV": 0.01}, "structure": {"about": "In Å, from the slab's nearest atom, with z along the outward normal.", "cell_ang": [[12.693, 0.0, 0.0], [-6.346, 10.992, 0.0], [0.0, 0.0, 24.0]], "adsorbate": ["Mo 3.14 -1.50 4.18", "Cl 3.12 -2.56 6.14", "Cl 3.15 -3.54 3.07", "Cl 3.13 0.55 5.23", "Cl 5.02 -0.94 3.11", "Cl 1.26 -0.95 3.10"], "nearest_atoms_of_the_slab": ["S 0.00 0.00 0.00", "S 6.35 0.00 0.00", "S 1.59 -2.75 0.00", "S 4.77 -2.75 0.00", "S 3.18 -5.50 0.00", "S 3.18 0.00 0.01", "S -1.58 -2.75 0.01", "S 7.94 -2.75 0.01", "S 0.00 -5.50 0.01", "S 4.76 2.75 0.01"]}}, "orbital_levels_from_the_vacuum_eV": {"about": "A thin slab's edges differ from a thick crystal's, and may be those of either face. An empty level within 1.2 eV of the vacuum is left out.", "r²SCAN+rVV10": {"clean_slab_over_the_whole_zone": {"highest_filled": -6.16, "lowest_empty": -4.4}, "free_adsorbate": {"highest_filled": -6.44, "lowest_empty": -5.95}, "clean_slab_on_the_mesh": {"highest_filled": -6.19, "lowest_empty": -4.34}, "with_the_adsorbate_on_the_mesh": {"highest_filled": -6.19, "lowest_empty": -5.88, "shares_of_those_on_the_adsorbate": [0.01, 0.95]}}, "HSE06": {"clean_slab_over_the_whole_zone": {"highest_filled": -6.38, "lowest_empty": -4.23}, "free_adsorbate": {"highest_filled": -7.36, "lowest_empty": -5.7}, "clean_slab_on_the_mesh": {"highest_filled": -6.44, "lowest_empty": -4.16}, "with_the_adsorbate_on_the_mesh": {"highest_filled": -6.38, "lowest_empty": -5.64, "shares_of_those_on_the_adsorbate": [0.0, 0.98]}}}, "runs_below": "They are those on the slab with its adsorbate, and any that ran out of memory. The references' had like inputs, and are left out with their warnings. The first steps were stopped after six on purpose, which the DFT code can call a failure.", "run_times": ["relaxations with a learned potential, and not DFT (54 atoms): 8 s on one shared H100.", "search for poses with the learned potential PET-MAD-S 1.6.0 and D3 (54 atoms): 640 s on 16 vCPUs (AMD EPYC).", "r²SCAN+rVV10 first steps from several poses in the DFT code, 3 runs (54 atoms): 767 to 1,165 s each on 8 vCPUs (AMD EPYC).", "r²SCAN+rVV10 relaxation, 3 runs (54 atoms): 120 to 1,173 s each on 8 vCPUs (AMD EPYC).", "run in the DFT code that needed more memory: 463 s on 8 vCPUs (AMD EPYC).", "r²SCAN+rVV10 forces at displaced structures, for vibrations, in the DFT code (54 atoms): 1,791 s on 16 vCPUs (AMD EPYC).", "r²SCAN+rVV10 single point, 2 runs (54 atoms): 635 to 662 s each on 8 vCPUs (AMD EPYC).", "rev-vdW-DF2 and RPBE single points (54 atoms): 518 s on 8 vCPUs (AMD EPYC).", "HSE06 single point (54 atoms): 63 s on one H200.", "ωB97M-V single point (54 atoms): 226 s on one H200."]}